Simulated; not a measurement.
{"material": "amorphous SiO₂/largely crystalline HfO₂ with an oxide layer of 75% Zr and 25% Ta", "family": "dipole layers between amorphous silica and largely crystalline hafnia", "design": {"dopant": "Zr", "codopant": "Ta", "share": 25}, "added_cations_1e14_per_cm2": {"Ta": 1.81, "Zr": 5.44}, "method": "Learned potentials made this structure. NEP89 quenched the two films, and PET-MAD relaxed them, and then, with every mass set to 25 u, melted the middle of the stack at 5000 K, held it at 3200 K for 4.5 ps, cooled it to 1400 K in 9 ps and then to 100 K, and relaxed it. r²SCAN at 500 eV (PAW, Γ point, dipole correction) then relaxed it for up to 12 steps, towards 0.12 eV/Å. Atoms tagged 0 stayed where the potentials put them, and those tagged 2 moved as one body. The undoped stacks' and crystalline oxides' values were calculated beforehand in the DFT code, with the same PAW files. A threshold shift is the vacuum step of a blank, which is the same stack with a layer of HfO₂, less this stack's.", "check_against_measurements": "This method missed its check: for six elements, differences between mean shifts were 0.32 V off, where 0.25 was allowed and predicting no change gives 0.44. That supports a large change's direction, and not its size. The other quantities are unchecked. No measured shift was compared for Zr.", "limits": "There is no silicon channel, gate metal or fixed charge, and the layer was put at the interface by hand. The potentials have no explicit long-range electrostatics. PET-MAD's energies favour large dipoles more than r²SCAN's do, so it probably exaggerates differences between layers. The slab's free faces can set its gap. The melt's height is fixed by an assumed volume for each oxide, which the added thickness mostly repeats.", "note": "This is one small glass. Its step scatters from glass to glass by 0.6 to 1.2 V, depending on the layer, so only the mean of many is a prediction. A state's shares are as the DFT code divides it among the atoms, and another division would give other shares.", "zero_of_the_shifts": "The blank only adds HfO₂ to HfO₂, which should shift nothing, yet its vacuum step lies 0.26 ± 0.05 V from that of the stack with no layer, for an unknown cause. So the zero of these shifts is unsure by about that much, and those from the blank were mostly more negative than the measured ones. This layer's mean shift is negative from the blank and positive from the stack with no layer, so the calculation doesn't show which way it moves a threshold.", "threshold_shift_of_all_cells_V": {"mean": -0.126, "standard_error": 0.059, "cells": 127, "mean_from_the_stack_with_no_layer": 0.139}, "r2SCAN": {"vacuum_step_hafnia_less_silica_eV": -1.864, "slab_gap_eV": 3.498, "highest_filled_state_shares": {"Si": 0.06, "O": 0.94, "Hf": 0.0, "Ta": 0.0, "Zr": 0.0}, "lowest_empty_state_shares": {"Si": 0.01, "O": 0.41, "Hf": 0.27, "Ta": 0.27, "Zr": 0.05}, "threshold_shift_V": 0.012, "largest_force_left_eV_per_angstrom": 0.052, "dopants": {"Ta": {"effective_coordination_number": 5.2, "oxygen_bond_angstrom": 1.954, "share_of_its_oxygens_on_Si": 0.27, "share_of_its_oxygens_on_Hf": 0.64}, "Zr": {"effective_coordination_number": 5.0, "oxygen_bond_angstrom": 2.061, "share_of_its_oxygens_on_Si": 0.32, "share_of_its_oxygens_on_Hf": 0.6}}, "Si_O_Si_bridges": 39, "oxygens_on_one_Si": 17, "O_O_bonds": 0}, "structure_from_the_learned_potentials": {"cell_angstrom": [10.5, 10.5, 29.0], "elements": "Si Si Si O O O O O Si O O O O O O O O O Si O Si O O O Si O O O O O Si O Si O O Si Si O Si Si Si O O O Si O O O Si O O Si O Si Si O O O O O O O O Si O O O Si Si O Si Si Hf O O Hf Hf O Hf O O O O O O Hf O Hf O Hf Hf O O Hf Hf O O O O Hf O O Hf O O O O Hf Hf Hf O Hf O O O O O Hf O O O O O Hf O Hf Hf O Hf O O O Hf O Hf O O O O O Hf O O O O Ta Zr O O O O O O O O Ta O O O O Zr O O Zr Zr O O Zr Zr", "tags": "1010001100100101101101001010101101011000111101100110110100011001010110001221222122211212222212121222111211211122111121211121212211112222212111211111111111111111111111111", "positions_angstrom": [[4.897, 4.115, 16.092], [5.356, 6.507, 5.705], [5.552, 1.534, 9.033], [4.18, 5.397, 5.544], [1.628, 4.806, 5.472], [1.114, 8.47, 7.639], [4.506, 9.525, 11.247], [4.397, 3.89, 12.146], [8.049, 5.33, 5.916], [6.78, 2.412, 8.369], [10.457, 1.174, 10.192], [6.089, 2.103, 5.852], [2.906, 4.525, 7.768], [2.569, 1.927, 11.971], [0.042, 10.028, 5.84], [8.622, 0.32, 11.731], [6.646, 4.701, 10.889], [6.75, 5.894, 5.111], [2.937, 5.601, 9.073], [5.986, 9.426, 13.884], [1.043, 8.726, 6.046], [6.972, 8.871, 11.582], [2.514, 9.02, 5.487], [9.442, 9.755, 8.173], [0.672, 2.131, 9.14], [4.476, 9.098, 7.391], [5.071, 6.425, 12.164], [7.927, 3.803, 6.425], [1.411, 0.08, 13.693], [8.487, 1.21, 6.622], [8.239, 4.432, 10.907], [1.376, 3.422, 9.504], [0.017, 8.71, 8.796], [8.859, 4.943, 12.316], [3.513, 2.834, 5.831], [1.436, 1.638, 13.09], [9.464, 1.631, 11.4], [0.571, 7.324, 5.386], [4.574, 1.642, 6.204], [4.758, 7.742, 8.225], [4.148, 2.339, 11.74], [8.523, 2.824, 10.891], [6.249, 0.17, 9.576], [4.674, 2.196, 10.21], [0.358, 5.767, 5.825], [10.442, 4.687, 14.524], [0.897, 8.787, 10.174], [5.62, 6.753, 7.287], [9.351, 6.058, 8.351], [1.83, 6.208, 10.21], [8.921, 5.016, 9.539], [4.083, 9.208, 5.81], [4.246, 5.166, 9.917], [8.931, 4.883, 13.938], [9.804, 0.37, 7.044], [9.597, 7.429, 9.113], [4.896, 7.964, 5.085], [0.142, 5.61, 7.446], [4.504, 1.344, 7.809], [1.45, 6.738, 15.327], [0.349, 9.027, 18.555], [0.369, 1.413, 7.748], [4.37, 0.25, 5.386], [5.111, 5.071, 11.283], [9.456, 5.36, 5.09], [2.466, 8.129, 12.254], [3.315, 7.041, 8.391], [1.376, 7.509, 11.13], [5.89, 9.353, 10.444], [8.207, 6.273, 7.237], [3.06, 4.377, 6.144], [7.349, 2.369, 6.833], [5.014, 4.702, 19.688], [9.914, 5.195, 23.858], [6.418, 8.002, 23.914], [9.569, 9.66, 16.993], [1.168, 9.153, 23.483], [9.916, 10.445, 23.86], [8.165, 3.902, 23.487], [2.892, 1.316, 20.191], [1.166, 7.683, 22.092], [1.164, 5.159, 21.9], [2.915, 5.195, 23.854], [2.807, 6.373, 20.278], [4.62, 6.012, 18.285], [2.916, 1.32, 22.384], [9.74, 3.829, 19.702], [8.168, 9.152, 23.487], [6.413, 2.752, 23.915], [6.415, 1.316, 22.389], [1.165, 3.903, 23.482], [8.164, 2.432, 22.101], [5.766, 7.994, 16.669], [2.917, 6.569, 22.384], [1.688, 0.802, 15.791], [4.674, 10.408, 21.902], [6.299, 6.249, 20.279], [2.917, 8.005, 23.91], [4.671, 5.16, 21.902], [4.666, 3.903, 23.484], [3.015, 7.851, 17.557], [3.471, 4.916, 15.656], [0.959, 8.391, 13.836], [8.167, 7.682, 22.098], [3.596, 0.465, 15.486], [6.413, 1.171, 20.233], [8.165, 5.156, 21.904], [4.18, 6.898, 16.136], [1.461, 4.55, 15.71], [4.004, 7.644, 19.304], [4.668, 7.684, 22.096], [9.914, 1.317, 22.387], [7.918, 5.873, 17.898], [5.26, 2.933, 15.113], [2.861, 3.799, 19.539], [0.957, 9.276, 15.931], [8.165, 10.407, 21.904], [8.191, 5.305, 19.724], [6.415, 5.193, 23.861], [6.485, 0.981, 16.33], [1.981, 2.9, 16.874], [9.584, 7.562, 16.794], [1.164, 10.408, 21.9], [4.669, 0.152, 19.909], [9.919, 8.005, 23.91], [1.01, 7.446, 17.169], [4.67, 9.153, 23.485], [1.164, 2.432, 22.093], [0.928, 4.943, 19.777], [4.486, 0.999, 18.13], [5.811, 5.476, 15.964], [10.017, 6.336, 20.194], [6.417, 6.567, 22.388], [4.666, 2.434, 22.095], [9.915, 6.568, 22.386], [6.416, 10.443, 23.863], [2.917, 10.446, 23.853], [7.6, 0.875, 14.078], [2.914, 2.755, 23.908], [2.977, 9.283, 19.928], [1.212, 10.399, 19.731], [1.767, 0.783, 17.966], [9.916, 2.755, 23.912], [7.842, 9.085, 16.157], [5.701, 8.063, 9.474], [3.092, 2.322, 18.314], [8.255, 1.942, 19.437], [10.039, 1.093, 20.174], [0.274, 7.251, 12.309], [9.944, 0.935, 16.016], [5.555, 9.037, 19.161], [8.185, 10.474, 18.318], [1.08, 5.432, 17.687], [8.312, 2.633, 17.64], [8.254, 6.225, 14.546], [7.861, 9.769, 13.114], [9.43, 9.0, 13.79], [4.617, 3.537, 17.644], [3.725, 7.939, 14.571], [1.68, 2.475, 14.485], [7.595, 6.888, 16.272], [8.171, 3.603, 14.595], [10.448, 2.061, 12.609], [8.218, 2.033, 15.74], [6.447, 9.844, 17.397], [5.013, 1.4, 12.698], [6.817, 3.753, 19.703], [4.584, 8.227, 12.771], [5.305, 0.942, 14.571]]}, "structure_after_r2SCAN": {"cell_angstrom": [10.5, 10.5, 29.0], "elements": "Si Si Si O O O O O Si O O O O O O O O O Si O Si O O O Si O O O O O Si O Si O O Si Si O Si Si Si O O O Si O O O Si O O Si O Si Si O O O O O O O O Si O O O Si Si O Si Si Hf O O Hf Hf O Hf O O O O O O Hf O Hf O Hf Hf O O Hf Hf O O O O Hf O O Hf O O O O Hf Hf Hf O Hf O O O O O Hf O O O O O Hf O Hf Hf O Hf O O O Hf O Hf O O O O O Hf O O O O Ta Zr O O O O O O O O Ta O O O O Zr O O Zr Zr O O Zr Zr", "tags": "1010001100100101101101001010101101011000111101100110110100011001010110001221222122211212222212121222111211211122111121211121212211112222212111211111111111111111111111111", "positions_angstrom": [[4.947, 4.017, 15.948], [5.356, 6.507, 5.705], [5.562, 1.527, 9.016], [4.18, 5.397, 5.544], [1.628, 4.806, 5.472], [1.114, 8.47, 7.639], [4.51, 9.52, 11.198], [4.384, 3.857, 12.132], [8.049, 5.33, 5.916], [6.78, 2.412, 8.369], [10.48, 1.156, 10.17], [6.089, 2.103, 5.852], [2.906, 4.525, 7.768], [2.512, 1.945, 11.844], [0.042, 10.028, 5.84], [8.654, 0.219, 11.662], [6.634, 4.645, 10.855], [6.75, 5.894, 5.111], [2.934, 5.594, 9.053], [5.994, 9.376, 13.832], [1.043, 8.726, 6.046], [6.969, 8.832, 11.546], [2.514, 9.02, 5.487], [9.442, 9.755, 8.173], [0.674, 2.138, 9.128], [4.476, 9.098, 7.391], [5.097, 6.383, 12.151], [7.927, 3.803, 6.425], [1.433, 0.064, 13.576], [8.487, 1.21, 6.622], [8.224, 4.361, 10.832], [1.35, 3.44, 9.495], [0.017, 8.71, 8.796], [8.907, 4.867, 12.207], [3.513, 2.834, 5.831], [1.411, 1.622, 12.979], [9.436, 1.572, 11.344], [0.571, 7.324, 5.386], [4.574, 1.642, 6.204], [4.758, 7.742, 8.225], [4.105, 2.322, 11.686], [8.47, 2.742, 10.826], [6.266, 0.162, 9.549], [4.686, 2.192, 10.184], [0.358, 5.767, 5.825], [10.442, 4.641, 14.441], [0.902, 8.788, 10.166], [5.62, 6.753, 7.287], [9.351, 6.058, 8.351], [1.803, 6.179, 10.162], [8.911, 4.97, 9.489], [4.083, 9.208, 5.81], [4.232, 5.158, 9.915], [8.946, 4.821, 13.823], [9.804, 0.37, 7.044], [9.602, 7.422, 9.125], [4.896, 7.964, 5.085], [0.142, 5.61, 7.446], [4.504, 1.344, 7.809], [1.542, 6.625, 15.23], [0.347, 8.9, 18.372], [0.369, 1.413, 7.748], [4.37, 0.25, 5.386], [5.111, 5.03, 11.264], [9.456, 5.36, 5.09], [2.493, 8.081, 12.17], [3.315, 7.041, 8.391], [1.373, 7.479, 11.072], [5.903, 9.345, 10.409], [8.207, 6.273, 7.237], [3.06, 4.377, 6.144], [7.349, 2.369, 6.833], [5.031, 4.521, 19.499], [9.93, 4.977, 23.693], [6.434, 7.784, 23.748], [9.574, 9.526, 16.768], [1.184, 8.935, 23.317], [9.932, 10.227, 23.694], [8.181, 3.684, 23.322], [2.918, 1.141, 20.032], [1.182, 7.465, 21.927], [1.18, 4.94, 21.735], [2.931, 4.977, 23.689], [2.83, 6.188, 20.121], [4.63, 5.854, 18.118], [2.932, 1.101, 22.219], [9.761, 3.641, 19.534], [8.184, 8.934, 23.322], [6.429, 2.534, 23.749], [6.431, 1.098, 22.224], [1.182, 3.685, 23.317], [8.18, 2.213, 21.935], [5.759, 7.876, 16.521], [2.933, 6.351, 22.219], [1.66, 0.757, 15.667], [4.69, 10.19, 21.736], [6.314, 6.065, 20.113], [2.933, 7.787, 23.744], [4.687, 4.941, 21.737], [4.682, 3.685, 23.319], [3.027, 7.699, 17.43], [3.509, 4.786, 15.514], [1.042, 8.342, 13.76], [8.183, 7.464, 21.933], [3.584, 0.448, 15.426], [6.436, 0.966, 20.08], [8.181, 4.938, 21.739], [4.167, 6.8, 15.983], [1.494, 4.432, 15.571], [4.036, 7.466, 19.169], [4.685, 7.465, 21.931], [9.93, 1.099, 22.222], [7.945, 5.741, 17.752], [5.381, 2.849, 14.981], [2.902, 3.621, 19.38], [0.999, 9.184, 15.802], [8.181, 10.188, 21.739], [8.206, 5.116, 19.552], [6.431, 4.975, 23.696], [6.512, 0.859, 16.205], [1.995, 2.778, 16.755], [9.601, 7.436, 16.607], [1.18, 10.19, 21.735], [4.679, -0.034, 19.75], [9.935, 7.786, 23.745], [1.02, 7.309, 17.054], [4.686, 8.935, 23.32], [1.18, 2.214, 21.928], [0.938, 4.751, 19.612], [4.545, 0.837, 17.986], [5.836, 5.387, 15.826], [10.037, 6.143, 20.032], [6.433, 6.348, 22.223], [4.683, 2.215, 21.929], [9.931, 6.35, 22.22], [6.432, 10.225, 23.698], [2.933, 10.227, 23.687], [7.608, 0.825, 13.952], [2.93, 2.537, 23.743], [2.985, 9.108, 19.755], [1.224, 10.23, 19.559], [1.795, 0.651, 17.824], [9.932, 2.536, 23.746], [7.828, 8.96, 15.981], [5.708, 8.044, 9.469], [3.138, 2.151, 18.157], [8.268, 1.759, 19.291], [10.054, 0.908, 20.021], [0.289, 7.22, 12.265], [9.95, 0.86, 15.876], [5.571, 8.865, 19.006], [8.222, 10.33, 18.136], [1.09, 5.294, 17.55], [8.31, 2.509, 17.515], [8.241, 6.172, 14.382], [7.9, 9.693, 13.071], [9.495, 8.986, 13.782], [4.657, 3.388, 17.483], [3.692, 7.937, 14.475], [1.685, 2.459, 14.366], [7.596, 6.774, 16.131], [8.173, 3.552, 14.477], [10.396, 2.024, 12.567], [8.217, 1.969, 15.61], [6.46, 9.722, 17.264], [4.902, 1.326, 12.642], [6.827, 3.57, 19.539], [4.593, 8.198, 12.692], [5.288, 0.853, 14.481]]}, "run_times": ["melt and quench of 2 cells with the learned potential PET-MAD, 64 runs (169 atoms): 3,575 to 5,745 s each on 4 vCPUs (AMD EPYC).", "r²SCAN relaxation, 128 runs (169 atoms): 101 to 1,097 s each on 16 vCPUs (AMD EPYC, Intel Xeon).", "HSE06 single point, 4 runs (169 atoms): 649 to 826 s each on 16 vCPUs (AMD EPYC, Intel Xeon)."]}